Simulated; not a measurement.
{"formula": "Si3N4", "space_group": "P6_3/m", "property": "point defect", "of": {"defect": "interstitial Fe"}, "method": {"name": "HSE06 supercell at one k-point, with the atoms relaxed from where r²SCAN left them after a search in PBEsol, and corrected for its size", "program": "VASP 6.6.1, with our DFT code for the band gap and the permittivities, and pydefect 0.10.1 for the correction", "known_error": "Twelve levels of V to Ni in five semiconductors, none an oxide or halide, lay 0.2 eV too near the valence band on average and up to 0.75; those tests had no relaxation in the hybrid. This method failed a later check on impurities of many sorts, though it would have passed without the cases in Ge. It missed 11 of 52 measured levels, and we allowed at most a fifth. With each missed one put at a band edge, it was off by 17% of the gap on average, and a guess of mid-gap by 24%. That leaves out 54 more, which it hadn't settled or hadn't been run for. Of the 33 in hosts other than Ge it missed 2, and was off by 9%, against that guess's 24%."}, "notes": ["VASP then relaxed the perfect cell and eight of the defect's structures in HSE06, on the same lattice. The perfect cell's atoms hardly moved. The valence-band top is the perfect cell's highest level, moved by r²SCAN's step from its k-point to the true top, and the gap of 5.8 eV is HSE06's by our DFT code.", "Only its likeliest places were calculated, so a lower one may have been missed. Only the nearest neighbours are listed, so longer bonds may be left out.", "The remaining notes are on the crystal's structure and ground state.", "The gap in r²SCAN is typically 20 to 30% too narrow, by our tests."], "caution": "Some of these results are doubtful; see the notes after them.", "values": {"stable_charges": null, "transition_levels": null}, "structure": {"cell": {"a": 7.606, "c": 2.906}, "sites": [["Si", "6h", 0.1755, 0.4061, 0.25], ["N", "2c", "1/3", "2/3", 0.25], ["N", "6h", 0.3303, 0.2991, 0.25]], "relaxed_in": "r²SCAN", "starting_structure": "a measured one from the Crystallography Open Database"}, "ground_state": {"method": "r²SCAN", "program": "our DFT code", "energy_above_hull_meV_per_atom": 0, "magnetic_order": "none"}, "notes_on_the_results": {"notes": ["Charges from +4 to −4 were calculated, in a supercell of 84 atoms whose images lie 9.6 Å apart. There, at one mean-value k-point, away from Γ, VASP relaxed 41 defect structures with PBEsol, and then, with r²SCAN, the best at each charge that the defect held. A relaxation stops, often at its first step in the second functional, once it is predicted to gain under 4 meV more in the first or 8 meV in the second, and that gain is counted. One that runs out of steps may have up to 50 meV left. The size correction (after Kumagai and Oba) uses a static permittivity of 7.7.", "The defect's levels aren't settled, since at a charge of +3 a run didn't finish or didn't settle. The study goes on without counting those runs of the defect, so none of the numbers below is settled.", "As the Fermi level rises through the gap, the defect's charge goes from +2 to +1, then 0, then −3. (+2/+1) lies 1.47 eV above the valence-band top and 4.30 eV below the conduction-band bottom. (+1/0) lies 4.72 eV above the valence-band top and 1.05 eV below the conduction-band bottom. (0/−3) lies 5.17 eV above the valence-band top and 0.59 eV below the conduction-band bottom. It takes more than one electron at once (negative U), and there the charge −1 lies 0.27 eV higher and −2 lies 0.73 eV higher.", "Counting from the valence-band top, the study from r²SCAN's energies, in the same gap, has (+2/+1) at 1.30 eV; (+1/0) at 4.30 eV; (0/−3) at 5.06 eV.", "At a charge of +2, with four unpaired electrons and 95% of the atoms' spin on one Fe, it has 6 N at 2.38 Å and 6 Si at 2.83 Å. At a charge of +1, with three unpaired electrons and 97% of the atoms' spin on one Fe, it has 6 N at 2.44 Å and 6 Si at 2.80 Å. At a charge of 0, with two unpaired electrons and 95% of the atoms' spin on one Fe, it has 6 N at 2.45 to 2.49 Å and 6 Si at 2.76 to 2.78 Å. At a charge of −3, with one unpaired electron and 80% of the atoms' spin on one Fe, it has 4 Si at 2.22 to 2.36 Å and 2 N at 2.35 to 2.43 Å, and one N atom has moved 1.0 Å away from it.", "The defect's own relaxation in HSE06 gained 0.01 eV at +3, 0.01 eV at +2, 0.00 eV at +1, 0.01 eV at 0, 0.09 eV at −1, 0.02 eV at −2, 0.04 eV at −3 and 0.17 eV at −4.", "At a charge of +2 the defect can capture an electron from the conduction-band bottom, which frees 4.30 eV. Its luminescence isn't settled, since its levels aren't, so these numbers are only for information. The atoms then move, by 0.8 amu^½ Å in mass-weighted distance, and give 0.59 eV to phonons, so the emission peaks at 3.71 eV. Of that relaxation, 0.24 eV is the correction for the cell's size, mostly for the ions' polarisation beyond it. The motion and its forces are only those within the cell. By the forces that set off that motion, the phonons' mean energy is 92 meV, and so the Huang–Rhys factor is 6.4. That makes the band 0.55 eV wide at half its height in the cold, and 0.56 eV at 300 K. The two states' parabolas cross 5.8 eV up, which is the classical barrier to capture without light. Any error in HSE06's gap passes into these energies.", "At a charge of +3 at least one starting structure didn't settle, or rearranged the whole cell, and is left out. Where Fe has a partly filled d or f shell, its levels are less sure, since its starting structures and spins come from semilocal functionals, and a hybrid too can misplace such a shell.", "No functional gave this defect settled charges or levels, so there are none to compare. The defect wasn't calculated in DD-RSH-CAM.", "Across a series of dopants between the atoms in this crystal, r²SCAN, HSE06 and DD-RSH-CAM mostly agree on the trend of the levels that all three give as values. Among 9 dopants, 57 pairs of those levels have the same charges and lie at least 5% of the gap apart in some functional, and all three put 56 of these pairs in the same order. That leaves out any level that one of them doesn't settle, on which they may agree less. On whether a dopant can turn positive, negative, both or neither anywhere in the gap, they agree for 9 of the 9 whose stable charges all three give."]}, "run_times": {"this_property": ["Our DFT code, r²SCAN single point (14 atoms, 72 k-points): 5 s on 4 vCPUs (AMD EPYC).", "Our DFT code, HSE06 single point with band energies (14 atoms, 63 k-points, bands at 6 k-points): 34 s on 16 vCPUs (AMD EPYC).", "Our DFT code, r²SCAN single point with band energies (14 atoms, 160 k-points, bands at 4 k-points): 6 s on 4 vCPUs (AMD EPYC).", "Our DFT code, r²SCAN DFPT Γ-point phonons, permittivity and Born charges with their ground state (14 atoms, 72 k-points, further k-points of its own for the field's response): 18 s on 16 vCPUs (AMD EPYC).", "pydefect, finite-size charge corrections, 57 runs: 2 to 4 s each on 4 vCPUs, summing to 2.8 min.", "Its runs, timed or not, include those on the perfect crystal, and the semilocal search for the defect's structures."]}}